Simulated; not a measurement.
{"formula": "LaPt2Au3", "space_group": "Imm2", "property": "electric field gradients and quadrupole couplings", "method": {"name": "r²SCAN", "program": "dft", "known_error": "These runs use's own PAW data, which differ from the ground state's."}, "notes": ["The gradients are for atoms at rest. Vzz is the tensor's principal value of largest size. A coupling is the size of eQVzz/h, for the isotope's tabulated quadrupole moment Q (Stone, IAEA, INDC(NDS)-0833, 2021). A site's number counts its element's sites in the structure's order.", "Spin–orbit coupling is left out, which can move the gradients at and beside Pt and Au. In our tests it moved some heavy elements' by next to nothing, and Bi's in Bi₂Se₃ by over half.", "We haven't compared a gradient at Pt with measurement, so the known error doesn't cover it."], "caution": "Some of these results are doubtful; see the notes after them.", "structure": {"cell": {"a": 5.465, "b": 5.537, "c": 7.702}, "sites": [["La", "2a", 0, 0, 0], ["Pt", "4d", 0, 0.2493, 0.3681], ["Au", "2b", 0, 0.5, 0.7447], ["Au", "4c", 0.2486, 0, 0.6168]], "relaxed_in": "r²SCAN", "starting_structure": "a guess, made by putting other elements into another crystal's structure, and relaxing or resizing it with learned potentials"}, "values": {"sites": {"La": {"Vzz_1e21_V_per_m2": 1.94, "asymmetry": 0.76, "isotope": "139La", "quadrupole_coupling_size_MHz": 9.69, "highest_NQR_line_MHz": 1.95}, "Pt": {"Vzz_1e21_V_per_m2": -26.0, "asymmetry": 0.04}, "Au1": {"Vzz_1e21_V_per_m2": 3.05, "asymmetry": 0.79, "Vzz_axis": "along b", "isotope": "197Au", "quadrupole_coupling_size_MHz": 40.3, "highest_NQR_line_MHz": 22.1}, "Au2": {"Vzz_1e21_V_per_m2": -34.6, "asymmetry": 0.14, "Vzz_axis": "at 41° to its shortest bond (to Au)", "isotope": "197Au", "quadrupole_coupling_size_MHz": 458, "highest_NQR_line_MHz": 230}}}, "ground_state": {"method": "r²SCAN", "program": "dft", "energy_above_hull_meV_per_atom": 0, "magnetic_order": "none"}, "notes_on_the_results": {"notes": ["By Löwdin's projections in the DFT code, Au1's d orbitals hold 9.76 electrons, and dxy + dx²−y² − (dxz + dyz)/2 − dz² is −0.01, with z along the axis of Vzz; Au2's d orbitals hold 9.63 electrons, and dxy + dx²−y² − (dxz + dyz)/2 − dz² is +0.05, with z along the axis of Vzz. These counts move charge from anions to cations, so they compare only between sites with like neighbours, and to about 0.03 electron. A positive imbalance makes Vzz more positive, but uneven p orbitals, which aren't counted, often outweigh it.", "The gradient at Pt is what is left of large parts that cancel.", "The gradient at Au1 and Au2 is less sure than the known error says. Those of linear gold(I) were 11 to 38% too small, and those of square-planar gold(III) up to 1.9 mm/s off, most of all where the measured one is near zero.", "At La and Pt, a coarser mesh of k-points may change the gradient by up to a quarter, or by 0.04 × 10²¹ V/m² where it is small."]}, "run_times": {"this_property": ["r²SCAN single point with electric field gradients (6 atoms, 15×15×15 k-mesh): 62 s on 4 vCPUs (AMD EPYC).", "r²SCAN single point with electric field gradients on a coarser k-mesh as a check (6 atoms, 1,536 k-points): 58 s on 4 vCPUs (Intel Xeon).", "r²SCAN single point (6 atoms, 9×9×9 k-mesh): 43 s on 4 vCPUs (AMD EPYC).", "Together these used 11 vCPU-minutes."]}}